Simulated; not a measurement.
{"material": "amorphous SiO₂/largely crystalline HfO₂ with an oxide layer of 75% Pm and 25% Ce", "family": "dipole layers between amorphous silica and largely crystalline hafnia", "design": {"dopant": "Ce", "codopant": "Pm", "share": 75}, "added_cations_1e14_per_cm2": {"Ce": 1.81, "Pm": 5.44}, "method": "Learned potentials made this structure. NEP89 quenched the two films, and PET-MAD relaxed them, and then, with every mass set to 25 u, melted the middle of the stack at 5000 K, held it at 3200 K for 4.5 ps, cooled it to 1400 K in 9 ps and then to 100 K, and relaxed it. r²SCAN in our DFT code at 500 eV (PAW, Γ point, dipole correction) then relaxed it for up to 12 steps, towards 0.12 eV/Å. Atoms tagged 0 stayed where the potentials put them, and those tagged 2 moved as one body. The undoped stacks' and crystalline oxides' values were calculated beforehand in our DFT code, with the same PAW files. A threshold shift is the vacuum step of a blank, which is the same stack with a layer of HfO₂, less this stack's. The learned potential is poor for open 4f shells, so it melted La in place of Pm, and only the DFT relaxation tells the two apart. There Pm is trivalent, with its 4f electrons held in the core, so their levels are left out of the gap.", "check_against_measurements": "This method missed its check: for six elements, differences between mean shifts were 0.32 V off, where 0.25 was allowed and predicting no change gives 0.44. That supports a large change's direction, and not its size. The other quantities are unchecked. No measured shift was compared for Ce. No measured shift was compared for Pm.", "limits": "There is no silicon channel, gate metal or fixed charge, and the layer was put at the interface by hand. The potentials have no explicit long-range electrostatics. PET-MAD's energies favour large dipoles more than r²SCAN's do, so it probably exaggerates differences between layers. The slab's free faces can set its gap. The melt's height is fixed by an assumed volume for each oxide, which the added thickness mostly repeats.", "note": "This is one small glass. Its step scatters from glass to glass by 0.6 to 1.2 V, depending on the layer, so only the mean of many is a prediction. A state's shares are as our DFT code divides it among the atoms, and another division would give other shares.", "caution": "Some of these results are doubtful; see the notes after them.", "zero_of_the_shifts": "The blank only adds HfO₂ to HfO₂, which should shift nothing, yet its vacuum step lies 0.26 ± 0.05 V from that of the stack with no layer, for an unknown cause. So the zero of these shifts is unsure by about that much, and those from the blank were mostly more negative than the measured ones.", "threshold_shift_of_all_cells_V": {"mean": -0.546, "standard_error": 0.064, "cells": 127, "mean_from_the_stack_with_no_layer": -0.279}, "r2SCAN": {"vacuum_step_hafnia_less_silica_eV": -0.724, "slab_gap_eV": 1.613, "highest_filled_state_shares": {"Si": 0.01, "O": 0.94, "Hf": 0.04, "Pm": 0.01, "Ce": 0.0}, "lowest_empty_state_shares": {"Si": 0.0, "O": 0.04, "Hf": 0.0, "Pm": 0.0, "Ce": 0.96}, "threshold_shift_V": -1.189, "largest_force_left_eV_per_angstrom": 0.103, "dopants": {"Ce": {"effective_coordination_number": 4.49, "oxygen_bond_angstrom": 2.216, "share_of_its_oxygens_on_Si": 0.2, "share_of_its_oxygens_on_Hf": 0.6}, "Pm": {"effective_coordination_number": 5.21, "oxygen_bond_angstrom": 2.357, "share_of_its_oxygens_on_Si": 0.34, "share_of_its_oxygens_on_Hf": 0.66}}, "Si_O_Si_bridges": 42, "oxygens_on_one_Si": 12, "O_O_bonds": 0}, "structure_from_the_learned_potentials": {"cell_angstrom": [10.5, 10.5, 29.0], "elements": "Si Si O O O O Si Si O Si Si Si O O Si O O O O O Si Si Si O Si Si O O Si Si O Si O O O O O Si Si O O O O O O O O O O O Si O Si O O O Si O O O Si O O O O O O O O Si Si O O O O O O O O Hf Hf O Hf Hf O O Hf O O Hf Hf O O O Hf O O O O O O O Hf O O Hf Hf Hf Hf O O Hf Hf O O O Hf Hf O O O O O O Hf O O Hf Hf O O O O Hf O O Hf O O O Hf O Hf O O O O O O O Pm O Ce Pm Pm O Pm O O Ce Pm O O O Pm", "tags": "010100010111011111010101011000001110111100011011101101011010000110011010122222112222222112211212121211111112222112212221112122121212211111221111111111111111111111111", "positions_angstrom": [[0.085, 1.847, 6.089], [1.188, 8.343, 9.173], [5.733, 1.923, 8.752], [3.809, 0.629, 10.3], [9.48, 2.924, 5.458], [9.494, 8.159, 6.029], [8.336, 3.964, 6.085], [2.264, 0.387, 10.918], [6.788, 7.422, 5.8], [4.894, 3.799, 10.815], [5.346, 1.113, 10.165], [5.396, 9.286, 13.336], [6.843, 3.628, 5.51], [1.758, 9.471, 10.204], [4.518, 7.599, 11.152], [4.15, 4.329, 12.151], [6.029, 4.765, 10.205], [8.21, 0.859, 14.299], [8.656, 5.58, 5.981], [7.498, 4.8, 12.305], [0.212, 9.227, 6.38], [0.634, 3.174, 11.047], [4.4, 2.756, 8.357], [9.502, 2.827, 17.981], [8.275, 7.118, 6.461], [8.83, 7.656, 9.498], [4.667, 7.873, 9.55], [4.267, 8.167, 5.018], [3.259, 9.254, 5.768], [3.869, 7.798, 8.136], [1.657, 8.867, 5.657], [5.261, 3.991, 5.771], [6.468, 4.464, 14.849], [8.094, 6.64, 10.507], [0.774, 2.659, 15.822], [4.216, 2.88, 5.146], [4.57, 9.011, 11.929], [8.372, 10.165, 13.181], [6.921, 5.766, 11.175], [3.793, 3.448, 9.678], [1.594, 2.156, 5.54], [10.28, 0.24, 5.893], [2.362, 7.375, 8.564], [5.802, 6.799, 11.715], [2.054, 0.137, 12.49], [8.092, 7.309, 8.081], [8.531, 1.438, 9.252], [5.528, 2.339, 11.296], [10.466, 2.975, 12.512], [3.715, 9.208, 7.339], [10.035, 3.422, 16.556], [8.615, 9.242, 9.758], [5.203, 6.975, 5.697], [1.435, 1.781, 10.579], [8.313, 3.641, 7.666], [6.494, 0.031, 10.331], [8.123, 0.204, 10.222], [0.012, 2.103, 7.691], [10.444, 7.42, 9.704], [4.516, 6.73, 7.137], [3.172, 1.799, 5.817], [5.078, 5.465, 5.072], [3.427, 1.845, 7.428], [1.682, 4.452, 11.25], [10.059, 3.502, 9.823], [3.462, 0.288, 5.261], [4.916, 3.97, 7.384], [7.043, 9.238, 13.086], [5.03, 0.28, 13.87], [9.313, 2.744, 8.559], [2.742, 5.257, 12.192], [0.502, 9.185, 7.999], [1.842, 9.927, 15.289], [4.419, 4.254, 22.169], [1.942, 2.498, 23.927], [4.751, 6.003, 23.981], [10.001, 2.496, 23.982], [1.943, 6.001, 23.928], [6.015, 9.304, 19.838], [9.442, 6.726, 17.068], [3.308, 9.5, 22.454], [7.191, 9.502, 23.926], [5.896, 7.749, 23.556], [0.645, 4.246, 23.557], [4.419, 0.751, 22.17], [1.891, 7.751, 21.968], [0.644, 7.747, 23.555], [8.124, 5.11, 17.731], [6.304, 2.018, 16.281], [0.647, 0.746, 23.557], [8.559, 9.499, 22.454], [5.0, 5.097, 16.895], [5.326, 6.95, 18.881], [9.671, 0.748, 22.169], [6.755, 3.945, 16.728], [7.142, 7.747, 21.968], [0.044, 4.99, 16.487], [1.942, 9.498, 23.927], [2.187, 0.62, 17.55], [7.193, 6.002, 23.928], [9.79, 0.109, 17.117], [0.655, 10.06, 19.424], [4.612, 5.082, 18.899], [0.845, 2.145, 19.651], [3.019, 9.466, 20.377], [1.111, 8.176, 19.948], [8.64, 4.328, 19.525], [3.308, 6.003, 22.454], [5.894, 0.749, 23.556], [4.75, 9.499, 23.981], [7.189, 2.498, 23.926], [4.326, 8.761, 18.918], [7.804, 0.605, 16.379], [10.002, 5.997, 23.979], [1.891, 4.25, 21.971], [3.786, 2.393, 15.14], [8.558, 2.496, 22.455], [8.559, 5.998, 22.454], [4.748, 2.503, 23.982], [8.691, 9.597, 20.308], [3.362, 2.52, 20.319], [3.121, 5.708, 20.287], [9.669, 4.245, 22.17], [7.677, 0.838, 18.388], [3.309, 2.502, 22.454], [7.141, 0.749, 21.97], [4.258, 8.839, 16.934], [5.894, 4.251, 23.558], [9.565, 0.965, 19.173], [7.139, 4.251, 21.971], [8.513, 2.419, 20.336], [1.891, 0.752, 21.969], [9.67, 7.748, 22.167], [7.576, 8.038, 19.706], [8.175, 6.106, 20.34], [10.156, 7.525, 18.856], [2.431, 0.84, 19.552], [6.531, 9.764, 16.096], [4.42, 7.751, 22.167], [10.001, 9.497, 23.981], [1.012, 9.505, 17.076], [0.027, 4.867, 19.552], [1.758, 4.032, 19.868], [2.219, 8.166, 18.352], [10.186, 6.379, 13.234], [8.678, 3.313, 15.64], [8.291, 6.591, 15.382], [4.362, 0.422, 18.626], [3.159, 6.718, 11.504], [2.84, 4.237, 18.172], [5.778, 2.537, 13.838], [2.374, 5.514, 13.73], [4.121, 0.304, 16.137], [2.673, 4.238, 15.825], [0.549, 1.17, 13.942], [4.898, 8.142, 14.328], [6.094, 7.376, 16.089], [0.325, 7.846, 16.06], [6.152, 3.746, 18.916], [8.908, 5.068, 13.938], [1.161, 8.017, 13.818], [7.829, 7.861, 17.747], [8.605, 0.466, 11.748], [9.811, 9.506, 13.528], [6.06, 1.364, 19.897]]}, "structure_after_r2SCAN": {"cell_angstrom": [10.5, 10.5, 29.0], "elements": "Si Si O O O O Si Si O Si Si Si O O Si O O O O O Si Si Si O Si Si O O Si Si O Si O O O O O Si Si O O O O O O O O O O O Si O Si O O O Si O O O Si O O O O O O O O Si Si O O O O O O O O Hf Hf O Hf Hf O O Hf O O Hf Hf O O O Hf O O O O O O O Hf O O Hf Hf Hf Hf O O Hf Hf O O O Hf Hf O O O O O O Hf O O Hf Hf O O O O Hf O O Hf O O O Hf O Hf O O O O O O O Pm O Ce Pm Pm O Pm O O Ce Pm O O O Pm", "tags": "010100010111011111010101011000001110111100011011101101011010000110011010122222112222222112211212121211111112222112212221112122121212211111221111111111111111111111111", "positions_angstrom": [[0.085, 1.847, 6.089], [1.196, 8.349, 9.173], [5.733, 1.923, 8.752], [3.852, 0.589, 10.22], [9.48, 2.924, 5.458], [9.494, 8.159, 6.029], [8.336, 3.964, 6.085], [2.318, 0.405, 10.85], [6.788, 7.422, 5.8], [4.94, 3.77, 10.795], [5.38, 1.086, 10.14], [5.612, 9.169, 13.307], [6.843, 3.628, 5.51], [1.77, 9.469, 10.209], [4.558, 7.577, 11.153], [4.2, 4.297, 12.144], [6.055, 4.717, 10.13], [8.708, 0.67, 14.213], [8.656, 5.58, 5.981], [7.556, 4.708, 12.174], [0.212, 9.227, 6.38], [0.684, 3.11, 11.03], [4.4, 2.756, 8.357], [9.834, 2.673, 17.923], [8.275, 7.118, 6.461], [8.85, 7.652, 9.486], [4.661, 7.874, 9.551], [4.267, 8.167, 5.018], [3.259, 9.254, 5.768], [3.869, 7.798, 8.136], [1.657, 8.867, 5.657], [5.261, 3.991, 5.771], [6.682, 4.144, 14.658], [8.123, 6.628, 10.484], [0.939, 2.472, 15.659], [4.216, 2.88, 5.146], [4.675, 8.978, 11.943], [8.608, 10.06, 13.008], [6.957, 5.714, 11.1], [3.806, 3.438, 9.685], [1.594, 2.156, 5.54], [10.28, 0.24, 5.893], [2.362, 7.375, 8.564], [5.825, 6.72, 11.647], [2.23, 0.272, 12.434], [8.092, 7.309, 8.081], [8.513, 1.43, 9.177], [5.545, 2.301, 11.299], [10.58, 2.832, 12.509], [3.715, 9.208, 7.339], [10.216, 3.205, 16.451], [8.643, 9.238, 9.702], [5.203, 6.975, 5.697], [1.478, 1.768, 10.449], [8.313, 3.641, 7.666], [6.536, 0.02, 10.305], [8.158, 0.2, 10.16], [0.012, 2.103, 7.691], [10.461, 7.412, 9.696], [4.516, 6.73, 7.137], [3.172, 1.799, 5.817], [5.078, 5.465, 5.072], [3.427, 1.845, 7.428], [1.72, 4.407, 11.253], [10.06, 3.467, 9.848], [3.462, 0.288, 5.261], [4.916, 3.97, 7.384], [7.228, 9.227, 12.918], [5.207, 0.128, 13.938], [9.313, 2.744, 8.559], [2.789, 5.216, 12.178], [0.502, 9.185, 7.999], [1.912, 9.727, 15.161], [4.659, 4.118, 21.985], [2.183, 2.362, 23.743], [4.992, 5.867, 23.797], [10.241, 2.36, 23.798], [2.183, 5.865, 23.744], [6.225, 9.288, 19.698], [9.604, 6.491, 16.933], [3.549, 9.364, 22.27], [7.432, 9.366, 23.742], [6.137, 7.613, 23.372], [0.885, 4.11, 23.373], [4.659, 0.615, 21.986], [2.131, 7.615, 21.784], [0.884, 7.611, 23.372], [8.344, 4.836, 17.63], [6.36, 1.798, 16.064], [0.887, 0.611, 23.373], [8.8, 9.363, 22.27], [5.294, 5.084, 16.698], [5.602, 6.895, 18.766], [9.911, 0.612, 21.985], [6.922, 3.715, 16.574], [7.382, 7.611, 21.785], [0.255, 4.765, 16.333], [2.183, 9.363, 23.743], [2.313, 0.397, 17.424], [7.433, 5.866, 23.744], [9.978, -0.049, 17.05], [0.899, 9.854, 19.327], [4.83, 4.998, 18.653], [1.074, 2.002, 19.547], [3.259, 9.289, 20.193], [1.486, 7.953, 19.73], [8.985, 4.169, 19.4], [3.548, 5.867, 22.27], [6.134, 0.614, 23.372], [4.991, 9.364, 23.797], [7.429, 2.363, 23.742], [4.595, 8.71, 18.708], [8.034, 0.497, 16.21], [10.242, 5.861, 23.795], [2.132, 4.114, 21.787], [3.752, 2.342, 15.022], [8.798, 2.361, 22.271], [8.799, 5.862, 22.27], [4.989, 2.367, 23.798], [8.88, 9.432, 20.106], [3.582, 2.393, 20.151], [3.337, 5.614, 20.084], [9.909, 4.11, 21.986], [7.865, 0.791, 18.222], [3.549, 2.366, 22.27], [7.381, 0.613, 21.786], [4.662, 8.863, 16.736], [6.134, 4.115, 23.374], [9.759, 0.753, 19.06], [7.379, 4.115, 21.787], [8.717, 2.273, 20.179], [2.132, 0.616, 21.785], [9.91, 7.613, 21.983], [7.678, 7.883, 19.59], [8.473, 5.981, 20.154], [10.602, 7.523, 18.434], [2.62, 0.69, 19.44], [7.135, 9.436, 15.87], [4.66, 7.616, 21.984], [10.241, 9.361, 23.797], [1.103, 9.228, 16.977], [0.338, 4.824, 19.379], [2.025, 3.89, 19.688], [2.593, 8.028, 18.113], [10.229, 6.154, 13.149], [8.819, 3.026, 15.628], [8.409, 6.279, 15.306], [4.535, 0.375, 18.477], [3.182, 6.704, 11.528], [3.049, 4.157, 17.949], [5.605, 2.433, 13.762], [2.427, 5.468, 13.726], [4.107, 0.292, 16.058], [2.598, 4.159, 15.699], [0.672, 0.966, 13.884], [5.263, 7.908, 14.202], [6.369, 7.267, 16.001], [0.412, 7.64, 15.823], [6.192, 3.525, 18.683], [8.985, 4.774, 13.782], [1.156, 7.808, 13.716], [8.07, 7.595, 17.68], [8.718, 0.485, 11.646], [10.039, 9.311, 13.154], [6.292, 1.228, 19.728]]}, "notes_on_the_results": {"known_limit": "Where our DFT code holds a lanthanide's 4f shell in the core, it uses pslibrary's PAW files with an added f projector. That projector was set by agreement with VASP, so a repeat in VASP isn't wholly independent. "}, "run_times": ["melt and quench of 2 cells with the learned potential PET-MAD, 64 runs (165 atoms): 2,588 to 6,067 s each on 4 vCPUs (AMD EPYC, Intel Xeon).", "r²SCAN relaxation in our DFT code, 128 runs (165 atoms): 529 to 2,604 s each on 16 vCPUs (AMD EPYC, Intel Xeon).", "HSE06 single point in our DFT code, 4 runs (165 atoms): 817 to 1,322 s each on 16 vCPUs (AMD EPYC, Intel Xeon)."]}